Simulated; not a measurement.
{"formula": "RbReO4", "space_group": "I4_1/a", "property": "surface energy and band edges", "of": {"face": "(1 0 1)", "termination": "O, with O at 1.31 Å, Re at 1.54 Å and O at 2.25 Å beneath it as cut"}, "method": {"name": "r²SCAN on a slab, with HSE06 for the band edges that are marked so", "program": "dft", "known_error": "In our tests on ten faces, ionisation energies were on average 0.4 eV off in HSE06 and 0.8 in r²SCAN, and up to 1.1 and 1.7 too low (MgO), and seven faces' affinities 0.3 and 0.4 eV off on average, and up to 0.9 and 1.2; the surface energy is untested."}, "notes": ["The band edges are the crystal's own, and leave out the face's states in the gap.", "The cut isn't flat, but goes round some atoms.", "The cut breaks 14.3 Rb–O (2.91 to 2.99 Å) bonds per nm², for the two new faces together.", "The slab is bare and stoichiometric. A learned potential (PET-OMat) chose its cut and starting positions, from which r²SCAN relaxed it, with its middle held. A reconstruction may have been missed.", "The values leave out spin–orbit coupling.", "The remaining notes are on the crystal's structure and ground state.", "The gap in r²SCAN is typically 20 to 30% too narrow, by our tests."], "structure": {"origin_choice": 2, "cell": {"a": 5.89, "c": 12.98}, "sites": [["Rb", "4a", 0, 0.25, 0.125], ["Re", "4b", 0, 0.25, 0.625], ["O", "16f", 0.1181, 0.0399, 0.7012]], "relaxed_in": "r²SCAN", "starting_structure": "a calculated one from the Materials Project", "slab": {"atoms": 36, "thickness_A": 16.1, "surface_cell": {"a": 5.89, "b": 7.71, "gamma": 112.5}}}, "values": {"surface_energy_J_per_m2": 0.26, "ionisation_energy_eV": 9.04, "electron_affinity_eV": 4.31, "ionisation_energy_hse06_eV": 9.83, "electron_affinity_hse06_eV": 4.01, "gap_at_face_eV": 4.27, "filled_surface_states_above_valence_top_eV": 0.46, "tensile_surface_stress_averaged_over_directions_N_per_m": 0.0, "outer_atoms_move_out_from_slab_middle_A": {"O": -0.16}}, "ground_state": {"method": "r²SCAN", "program": "dft", "energy_above_hull_meV_per_atom": 0, "magnetic_order": "none"}, "notes_on_the_results": {"notes": ["Another cut of this face gives 0.2 J/m²."]}, "run_times": {"this_property": ["The learned potential PET-OMat, first guess at the structure, which DFT may not use (12 atoms): 8 s on 4 vCPUs (AMD EPYC).", "The learned potential PET-OMat, screening and relaxations of candidate slabs, 3 runs (at most 128 atoms): from 1.7 min (1 face) to 13 min (15 faces) on 16 vCPUs (AMD EPYC), summing to 16 min.", "r²SCAN relaxation in a fixed cell, 8 runs (cell with vacuum): from 13 s (24 atoms, 9 k-points, 6 steps) to 42 s (36 atoms, 9 k-points, 6 steps) on 16 vCPUs (Intel Xeon), summing to 3.6 min.", "r²SCAN single point, 8 runs: from 9 s (12 atoms, 4×4×4 k-mesh) to 39 s (36 atoms, 4 k-points, cell with vacuum) on 4 vCPUs (Intel Xeon), summing to 3.1 min.", "r²SCAN single point, 7 runs (cell with vacuum): from 7 s (24 atoms, 12 k-points) to 33 s (36 atoms, 12 k-points) on 16 vCPUs, summing to 2.7 min.", "r²SCAN single point with band energies, 4 runs (cell with vacuum): from 25 s (36 atoms, 12 k-points, bands at 29 k-points) to 46 s (36 atoms, 16 k-points, bands at 38 k-points) on 16 vCPUs, summing to 2.6 min.", "r²SCAN single point with band energies (12 atoms, 32 k-points, bands at 1 k-point): 8 s on 4 vCPUs (Intel Xeon).", "HSE06 single point, 5 runs: from 13 s (12 atoms, 32 k-points) to 74 s (36 atoms, 4 k-points, cell with vacuum) on 16 vCPUs (Intel Xeon), summing to 3.1 min.", "Together these used 7.7 vCPU-hours.", "These runs were for 4 cuts of its faces together."]}}